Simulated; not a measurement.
{"formula": "FeGeSbO6", "space_group": "P-31c", "property": "band gap and magnetic moments under pressure", "method": {"name": "r²SCAN+U (U = 2.5 eV on Fe), from cells of slightly less and more volume with the shape and atoms relaxed, at 0 K", "program": "dft", "known_error": "In our tests of r²SCAN on nine mostly stiff crystals without moments, the gap's dE/d ln V was on average 1.0 eV from the measured one and its dE/dP 7 meV per GPa, though a soft crystal's error per GPa can be many times that, and those tests say nothing of a magnet's slopes."}, "notes": ["The slopes leave out spin–orbit coupling, which can change them.", "The remaining notes are on the crystal's structure and ground state.", "In our tests on oxides, the gap in r²SCAN with a U missed measured ones by 0.5 eV on average, and was about as often too wide as too narrow.", "r²SCAN+U can choose the wrong magnetic order, or give one to a crystal that really has none."], "caution": "The crystal's structure or ground state is in some doubt; see the notes after the results.", "structure": {"cell": {"a": 4.989, "c": 8.764}, "sites": [["Fe", "2b", 0, 0, 0], ["Ge", "2c", "1/3", "2/3", 0.25], ["Sb", "2d", "2/3", "1/3", 0.25], ["O", "12i", 0.013, 0.3519, 0.1309]], "relaxed_in": "r²SCAN+U (U = 2.5 eV on Fe)", "starting_structure": "a calculated one from the Alexandria database"}, "values": {"gap_slope_with_pressure_meV_per_GPa": 20.0, "gap_slope_with_log_volume_eV": -3.82, "least_direct_gap_slope_with_log_volume_eV": -3.82, "log_moment_slope_with_log_volume": 0.0, "hydrostatic_bulk_modulus_GPa": 191}, "ground_state": {"method": "r²SCAN+U", "program": "dft", "energy_above_hull_meV_per_atom": 72, "band_gap_eV": 2.43, "band_gap_with_spin_orbit_eV": 2.42, "magnetic_order": "antiferromagnetic"}, "notes_on_the_results": {"notes": ["With 2% less and more volume (steps of 0.02 in ln V), and the shape and atoms relaxed, in the same magnetic order, the pressure changes by +3.99 and −3.64 GPa, which is a bulk modulus of 191 GPa. Each 1% of volume changes a by 0.23% and c by 0.53%.", "The r²SCAN+U gap changes by +75 meV when squeezed and by −78 meV when stretched, so dE/d ln V is −3.82 eV and dE/dP is 20.0 meV per GPa.", "The gap stays direct, so the least direct gap has nearly the same slope.", "The integral of the spin density's size, which is 0.55 μB per atom, changes by 0.00% when squeezed and by 0.00% when stretched, so d ln m/d ln V is 0.00.", "The remaining notes are on the crystal's structure and ground state.", "Another structure of this formula, one built by analogy with a form of CrGeSbO₆, in space group P4_2nm, lies 63 meV per atom below the crystal."]}, "run_times": {"this_property": ["r²SCAN+U relaxation in a fixed cell, 5 runs (18 atoms, 320 k-points, spin-polarised): from 14 s (2 steps) to 32 s (3 steps) on 16 vCPUs (AMD EPYC), summing to 1.9 min.", "r²SCAN+U single point with band energies, 3 runs (18 atoms, 320 k-points, bands at 31 k-points, spin-polarised): 10 to 15 s each on 16 vCPUs (AMD EPYC), summing to 38 s.", "Together these used 41 vCPU-minutes."]}}